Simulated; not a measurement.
{"formula": "NaInSiF6", "space_group": "P312", "property": "effective masses", "method": {"name": "r²SCAN without spin–orbit coupling or phonons, as the bare bands' conductivity masses, averaged over each edge's carriers at 300 K", "program": "The DFT code and BoltzTraP2 26.3.1", "known_error": "In our tests against HSE06 with spin–orbit coupling, r²SCAN's mean masses were 8% off for the electrons of 12 semiconductors and 13% off for the holes of nine, which were mostly too light."}, "notes": ["A carrier's mass is the harmonic mean over directions.", "The distance to the next band is the least at one k-point, among the states within 0.1 eV of the edge.", "Spin–orbit coupling on its heavy atoms can change the masses markedly.", "Coordinates of k are in the reciprocal axes of the conventional cell.", "The remaining notes are on the crystal's structure and ground state.", "The gap of a halide in r²SCAN is typically 25 to 35% too narrow, by our tests."], "structure": {"cell": {"a": 5.485, "c": 5.573}, "sites": [["Na", "1a", 0, 0, 0], ["In", "1d", "1/3", "2/3", 0.5], ["Si", "1e", "2/3", "1/3", 0], ["F", "6l", 0.4096, 0.0831, 0.825]], "relaxed_in": "r²SCAN", "starting_structure": "a calculated one from the Alexandria database"}, "values": {"electron_mass_mₑ": 0.98, "electron_masses_by_direction_mₑ": {"in the ab plane": 0.85, "along c": 1.4}, "electron_density_of_states_mass_mₑ": 2.1, "effective_density_of_conduction_states_at_300_K_per_cm3": 7.6e+19, "conduction_bottom_at": "M", "distance_to_the_next_conduction_band_eV": 1.04, "hole_mass_mₑ": 2.0, "hole_masses_by_direction_mₑ": {"in the ab plane": 2.1, "along c": 1.7}, "hole_density_of_states_mass_mₑ": 2.9, "effective_density_of_valence_states_at_300_K_per_cm3": 1.2e+20, "valence_top_at": "near k = (0.33, 0.33, 0.19)", "distance_to_the_next_valence_band_eV": 2.46}, "ground_state": {"method": "r²SCAN", "program": "dft", "energy_above_hull_meV_per_atom": 35, "magnetic_order": "none"}, "run_times": {"this_property": ["r²SCAN single point with band energies, 3 runs (9 atoms, 81 k-points): from 4 s (bands at 1 k-point) to 10 s (bands at 133 k-points) on 4 vCPUs (Intel Xeon), summing to 23 s.", "r²SCAN single point with band energies, 3 runs (9 atoms, 81 k-points): from 7 s to 19 s (both of those: bands at 320 k-points) on 16 vCPUs, summing to 43 s.", "BoltzTraP2, band interpolation and Boltzmann transport (9 atoms, 2 bands, 423 irreducible k-points): 6 s on 4 vCPUs (AMD EPYC).", "Together these used 13 vCPU-minutes."]}}